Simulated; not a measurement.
{"formula": "Sr8PdGa2", "space_group": "C2/m", "property": "a calculation that gave no result", "of": {"calculation": "a search for hops in a learned potential", "settings": {"ion": "Sr", "by": "vacancy"}}, "method": {"name": "a search for hops in a learned potential, for the crystal as relaxed in r²SCAN+rVV10", "program": "UPET 0.3.1, and the DFT code"}, "notes": ["The remaining notes are on the crystal's structure and ground state.", "r²SCAN+rVV10 can give a metal moments that are too large, or that the real one lacks, and can choose the wrong order."], "caution": "The crystal's structure or ground state is in some doubt; see the notes after the results.", "structure": {"cell": {"a": 24.257, "b": 4.363, "c": 8.661, "beta": 90.94}, "sites": [["Sr", "4i", 0.1123, 0, 0.5268], ["Sr", "4i", 0.1251, 0, 0.0088], ["Sr", "4i", 0.2577, 0, 0.2811], ["Sr", "4i", 0.4897, 0, 0.7626], ["Pd", "2a", 0, 0, 0], ["Ga", "4i", 0.3431, 0, 0.715]], "relaxed_in": "r²SCAN+rVV10", "starting_structure": "a calculated one from the Alexandria database"}, "ground_state": {"method": "r²SCAN+rVV10", "program": "dft", "energy_above_hull_meV_per_atom": 60, "magnetic_order": "ferromagnetic", "kind_of_order_is_decided_in_this_method": false}, "notes_on_the_results": {"notes": ["No barrier is given for Sr by vacancies in all three directions, since the search in the learned potential failed to reach the saddle of a hop that may decide the barrier. So DFT had no sound path to calculate. The search ran in the learned potential PET-OMat, in a supercell of 55 atoms that repeats every 8.7 Å, with the crystal's lattice held. The vacancy and its saddles were then relaxed again in a cell of 275 atoms (23.5 Å), whose energies are given. The vacancy is lowest at Sr1 (2 atoms of Ga have moved up to 2.6 Å). It is 0.37 eV higher at Sr4 (2 atoms of Pd have moved up to 1.7 Å) and 0.42 eV higher at Sr3. A plain vacancy at Sr2 isn't stable. Energies are counted from the vacancy's lowest form. The vacancy's lowest hops are one from Sr1 to Sr4, of 4.12 Å, with its saddle at 0.41 eV; one from Sr4 to Sr4, of 4.58 Å in the ac plane, at 0.46 eV (1.94 in the smaller cell); one from Sr1 to Sr3, of 4.15 Å in the ac plane, at 0.51 eV; one from Sr1 to Sr3, of 4.16 Å, at 0.53 eV; one from Sr3 to Sr3, of 5.34 Å, at 0.66 eV (0.99 in the smaller cell). Of 19 candidate hops, 15 were followed to a saddle. As the potential relaxes them, without DFT, the hops that it followed to a saddle cross the crystal in all three directions at 0.66 eV, which fails a check and may be far off. That figure doesn't count as a value. Halfway along, and roughly relaxed by the potential in the smaller cell, 2 hops whose saddles weren't reached lie at 0.55 eV and 0.65 eV. The search broke down there, so that is no result. Every barrier, place, length and energy here, but the perfect crystal's, comes from structures that the learned potential relaxed and DFT didn't. Fixed settings of the search for hops, unless a run says otherwise: BFGS relaxes the defect's forms to 0.015 eV/Å or for 150 steps, whichever comes first. Each hop is first relaxed halfway along, in up to 5 of the roomiest ways past the atoms in between. Only hops that may bear on a barrier, and a few more, get a band, by one of those ways. Another way gets one only if its middle lies below that band's top, so a lower way can be missed. A band starts with 5 to 9 images between its ends, and has springs of 1 eV/Å² and the improved tangent. FIRE moves it to 0.3 eV/Å or for 25 steps, and then, with its top image climbing and looser limits for the others, to 0.04 eV/Å or for 80 steps. A band that passes a resting place is split there. A top image that hasn't settled is then moved on its own, by BFGS. A hop is given up if its ends relax to other places, if over 0.12 eV/Å is left on its top image, or if an atom jumps over 2.2 Å between images. In a larger cell BFGS relaxes each form and saddle to 0.01 eV/Å or for 110 steps, with a saddle kept from moving along its unstable mode, or along its band if none is found. It counts as lost there if its fastest atom's distance to one of its 4 nearest neighbours changes by over 0.3 Å. Any band still running 120 minutes into the search is stopped, and so is any relaxation at 180 minutes. Fixed settings of the denser bands in PET-OMat: up to 12 hops that still have no saddle, and may decide the easiest path or the barrier that was asked for, get such bands from two starts, and keep the lower. Those have 7 to 35 images between their ends, whatever number the run has set, and springs of 5 eV/Å². FIRE moves them whole for up to 250 steps, and only then do their top images climb, by BFGS. They are given up 220 minutes into the search, and in this potential the search's other two limits on time are 180 minutes longer than usual. In the supercell the potential has 0.38 eV for the saddle that limits its own easiest path, and on the same structures, with no atom moved, a second potential, MACE-MPA-0, has 0.38 eV.", "The remaining notes are on the crystal's structure and ground state.", "The magnetic order is undecided, since a rougher run with opposed spins, which are slight within the atomic spheres, ended near or below parallel spins and wasn't followed up."]}, "run_times": {"this_calculation": ["The learned potential PET-OMat, relaxations and nudged elastic bands for a vacancy's hops, then single points of the smaller cell in MACE-MPA-0 (54 atoms, at least 15 paths, minima and saddles relaxed again with 274 atoms): 35 min on 16 vCPUs (AMD EPYC)."]}}